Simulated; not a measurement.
{"formula": "SrGdCuTe3", "space_group": "Cmcm", "property": "magnetic ground state among collinear orders", "method": {"name": "r²SCAN+rVV10", "program": "dft", "known_error": "On compounds whose moments are Gd's in our tests, it told rightly whether a magnet has a net moment or is an antiferromagnet in 74 of 88, and gave a net moment to 14 of the 68 antiferromagnets. Its competing phases and elements may have used any of our builds. Put on one zero, their energies agreed within 0.13 meV per atom in nine of ten, but about one magnetic run in fifty ended in another state."}, "notes": ["The moments are spins alone, and a site's is that within a sphere whose radius is about 0.4 of its atom's shortest bond.", "The values with spin–orbit coupling rest on a further run, with no atom moved and the spins started along c. All the others leave it out.", "Without spin–orbit coupling, a narrow gap in r²SCAN+rVV10 of a compound of Sb, Te, Hg or Tl can be too wide as well as too narrow.", "With spin–orbit coupling a gap in r²SCAN+rVV10 is usually too narrow, so it needn't be nearer the real one than the gap without."], "caution": "Some of these results are doubtful; see the notes after them.", "values": {"magnetic_order": "antiferromagnetic", "kind_of_order_is_decided_in_this_method": false, "net_moment_μB_per_formula_unit": 0.0, "site_moments_μB": {"Gd": [7.02, -7.02]}, "with_spin_orbit": {"sizes_of_spin_moments_μB": {"Gd": 6.99}}, "without_it_on_the_same_k_points": {"sizes_of_spin_moments_μB": {"Gd": 7.02}}, "list_of_orders": [{"order": "the ground state's order (spins opposed in none of the Gd–Gd pairs at 4.34 Å, all at 5.69 Å and none at 7.54 Å)", "energy_meV_per_magnetic_atom": -0.6}, {"order": "spins opposed in none of the Gd–Gd pairs at 4.34 Å, all at 5.69 Å and all at 7.54 Å", "energy_meV_per_magnetic_atom": -0.6}, {"order": "spins opposed in all of the Gd–Gd pairs at 4.34 Å, all at 5.69 Å and half at 7.54 Å", "energy_meV_per_magnetic_atom": -0.6}, {"order": "spins opposed in all of the Gd–Gd pairs at 4.34 Å, half at 5.69 Å and half at 7.54 Å", "energy_meV_per_magnetic_atom": -0.5}, {"order": "parallel spins", "energy_meV_per_magnetic_atom": 0}]}, "structure": {"cell": {"a": 4.342, "b": 14.437, "c": 11.381}, "sites": [["Sr", "4c", 0, 0.2465, 0.25], ["Gd", "4a", 0, 0, 0], ["Cu", "4c", 0, 0.5293, 0.25], ["Te", "4c", 0, 0.9213, 0.25], ["Te", "8f", 0, 0.3582, 0.5681]], "relaxed_in": "r²SCAN+rVV10", "starting_structure": "a calculated one from the Alexandria database"}, "ground_state": {"method": "r²SCAN+rVV10", "program": "dft", "energy_above_hull_meV_per_atom": 0}, "notes_on_the_results": {"notes": ["By their coarse meshes of k-points, the list's energies can be several meV off.", "The lowest orders that were compared lie within 1 meV per magnetic atom of each other, so in this method the crystal would order only below about 10 K, if at all, unless other pairs of spins couple more strongly.", "The magnetic order is undecided, since the lowest states are too close to rank with confidence. One of them has a net moment of 7.0 μB per formula unit, and the values are for another. Spins are parallel out to 4.34 Å, and opposed in all of the Gd–Gd pairs at 5.69 Å and in all at 7.16 Å. The spins form alternating (001) layers, 5.7 Å apart.", "This is the lowest state found from nine collinear starts. The list's distances and energies, per Gd, are from rougher runs with fewer k-points, on the structure relaxed from parallel spins. With the full k-points, and relaxed only where that promised a gain, this state lies 0.5 meV per Gd below parallel spins. Relaxing this order promised next to no gain, so its structure is the one to which the parallel start relaxed. The gap depends on the order: in r²SCAN+rVV10 and on the same k-points, another state, with a net moment of 7.0 μB per formula unit, has a gap that is 0.24 eV narrower. In the rougher runs, an opposed order at −0.6 meV per Gd has a gap in r²SCAN+rVV10 that is 0.30 eV wider than parallel spins'. The list leaves out further states, from −0.4 up."]}}